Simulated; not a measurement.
{"defect": "interstitial H", "place": "5.3 Å into the GaN from interface 1, the Ga face, (0001), of GaN under Al₀.₅Ga₀.₅N", "stack": "Al₀.₅Ga₀.₅N on GaN(0001)", "series": ["interstitial H in a stack of Al₀.₅Ga₀.₅N on GaN(0001), by its depth at interface 2, the N face, (000-1), of GaN against Al₀.₅Ga₀.₅N"], "model": "The clean cell has 320 atoms and is 12.7 × 11.0 Å in the plane. It repeats 13 Å of GaN and 13 Å of Al₀.₅Ga₀.₅N, with no vacuum. The cell is a coherent (0001) superlattice of 13 Å of GaN and 13 Å of Al₀.₅Ga₀.₅N, with GaN's r²SCAN lattice constant in the plane (a = 3.184 Å). The Al₀.₅Ga₀.₅N is stretched by 1.3%. An alloy is ordered, so that each site's four neighbours have their sublattice's mean composition, and its band edges differ somewhat from a random one's. The stack has no carriers to screen its interfaces' polarisation charges, so each layer has a field, and there is no electron gas. It was built from the ideal lattices, and r²SCAN relaxed its atoms and its period.", "method": "Plane-wave PAW DFT in our DFT code, with waves that fade out about a cutoff of 510 eV and end at 561, the one k-point (¼, ¼, ¼) and 0.01 eV of Gaussian smearing. The meta-GGA r²SCAN and the screened hybrid HSE06 each relaxed all the atoms, at a fixed lattice. The learned potential PET-MAD, which knows no charge, relaxed 70 starts near this site and proposed 32 forms. Rough neutral single points, and then the relaxed states' orbitals, suggested which charges could be stable with the Fermi level between about -0.2 and 3.5 eV on HSE06's scale below. No charge past ±4 was tried, nor past ±2 in a cell that differs from the clean one only by an O atom or an added H. r²SCAN relaxed the likeliest forms, and some that were built by rule, with the charge +1, 0 or −1. In each charge that it held, it also relaxed any new form among the lowest two that another learned potential found from those forms and 32 or more distortions. That search had two rounds, whose starts and forms are counted together, repeats included. The second had more and other distortions, and handed up to twice as many forms to r²SCAN. HSE06 relaxed the lowest of them and further starts, with the charge +1, 0 or −1. Each charge's lowest state was then solved again, in every functional, with a free spin and a search for lower electronic states. A charge counts only if it stays at the defect. Its periodic images are removed by this study's own solution of Komsa and Pasquarello's model, with a Gaussian charge and a fitted dipole between layers of calculated permittivity, lined up at the far atoms. As a check, HSE06 relaxed each state again in a cell of twice the area, without that search. A layer's band edges are calculated apart, in the same functional on a k-mesh, and lined up by the potential at its inner atoms. They are the bulk material's, and lack a thin layer's confinement, though a monolayer's are those of the lone sheet. A crystal's have r²SCAN's shift from spin–orbit coupling, which nothing else has, and a glass's lie in the tails of its bands. No energy has vibrations or temperature.", "known_errors": "Against 10 measured levels of dangling bonds at Si and SiC under SiO₂, HSE06 was 0.58 eV off on average (28% of the gap). That failed our check, as it did no better between like cases than predicting no change. On Si its +1/0 levels were on average 0.31 eV too low (28%), and its 0/−1 levels 0.13 eV too high (12%). On SiC those of a C adatom over a second-layer C, which may not be the measured centre, were 2.01 eV too high (62%). Against 46 measured levels of main-group defects in bulk crystals, placed in the middle of such stacks' channels, HSE06 gave a value for 43, and was 0.13 eV off on average (7% of the gap). That missed our marks, but beat predicting no change between like cases. Against 24 measured levels of transition metals placed likewise, HSE06 was 0.18 eV off on average (13% of the gap). That passed our check. Against 7 measured valence offsets of heterojunctions, HSE06 was 0.12 eV off on average (23% of their size). That missed our marks, but beat predicting no change between like cases. HSE06's isotropic hyperfine couplings were a median of 22% from 9 measured ones. That missed our marks, but beat predicting no change between like cases. A 4×4 k-mesh moved r²SCAN's formation energies of seven defects by up to 0.03 eV (about 1%) in a stack on Si that is 12 Å wide, and a Si vacancy's by 0.18 eV (about 5%) in one of 11 Å. The search for forms had one round unless the method says two, and it can miss a lower one, above all in a glass. After one round, a harder search put some charge over 0.1 eV lower in r²SCAN in 18 of 70 random defects, by 0.55 eV on average (19% of those formation energies) and up to 1.3. After two, a third round did so in 8 of 50 others, by 0.47 eV on average (23% of those formation energies) and up to 1.0. A state with fewer than two unpaired electrons had our DFT code's light search for lower electronic states, and its standard one lowered none of 180 such states. In 139 defects, VASP's r²SCAN levels on the same structures differed by 0.02 eV on average (0.8% of the first layer's HSE06 gap).", "notes": ["In charge +1 it lies 5.4 Å into the GaN from interface 2, the N face, (000-1), of GaN against Al₀.₅Ga₀.₅N.", "At a level outside the gap of GaN, one of the two charges would in time give its carrier to those bands. It stays at the defect here, since this thin cell's gap is wider or its own atoms hold it."], "conventions": "Edges, levels and orbitals count from each functional's own valence edge of GaN, where that layer comes nearest to the defect. A formation energy has the Fermi level there, and exchanges atoms with H₂ molecules. Atoms keep their numbers in the clean stack. The near atoms' places count from the defect's centre, with z across the layers. Each is at its periodic image nearest that, so a bond may cross the cell's edge. An IAO charge is an atom's charge in our DFT code's intrinsic atomic orbitals. A distortion includes any shift of whole layers against each other, which so small a cell can exaggerate.", "band_edges_eV": {"HSE06": {"GaN": {"valence": 0.0, "conduction": 3.21}, "Al₀.₅Ga₀.₅N": {"valence": -0.46, "conduction": 3.69}}, "HISS": {"GaN": {"valence": 0.0, "conduction": 4.06}, "Al₀.₅Ga₀.₅N": {"valence": -0.51, "conduction": 4.55}}, "TASK": {"GaN": {"valence": 0.0, "conduction": 3.11}, "Al₀.₅Ga₀.₅N": {"valence": -0.48, "conduction": 3.69}}, "r²SCAN": {"GaN": {"valence": 0.0, "conduction": 2.36}, "Al₀.₅Ga₀.₅N": {"valence": -0.45, "conduction": 2.91}}, "G₀W₀ from HSE06, in the bulk crystal, on HSE06's scale, with no like correction to the defect's levels": {"known_error": "G₀W₀'s edges aren't shown to be better than the hybrids'. It has no vertex terms or vibrations, its gap of Si is 1.41 eV, or 26% over the 1.12 measured at room temperature, and a start from r²SCAN made seven crystals' gaps 6 to 15% narrower.", "GaN": {"valence": -0.8, "conduction": 3.11}, "Al₀.₅Ga₀.₅N": {"valence": -1.32, "conduction": 3.67}}}, "lowest held charges as the Fermi level rises through the gap of GaN": {"HSE06": ["+1", "−1"], "HISS": ["+1", "−1"], "TASK": ["+1", "−1"], "r²SCAN": ["+1", "−1"]}, "charge_transition_levels": [{"charges": "+1/0", "eV": {"HSE06": 3.79, "HISS": 4.35, "TASK": 3.47, "r²SCAN": 3.09}, "against GaN": {"over the conduction edge": ["HSE06", "HISS", "TASK", "r²SCAN"]}, "in_HSE06": {"both_charges_can_be_the_lowest": false, "mass_weighted_distortion_angstrom_root_u": 7.5, "note": "The two charges differ in their bonds, so the distortion and any relaxation energy include that rebonding, which may have a barrier.", "from the edges of GaN, eV": {"over_valence": 3.79, "under_conduction": -0.58}, "from the edges of Al₀.₅Ga₀.₅N, eV": {"over_valence": 4.25, "under_conduction": -0.1}, "at the fixed atoms of charge 0": {"vertical_level_eV": 0.03, "relaxation_energy_eV": 3.76}, "eV in a cell of twice the area": 3.77}}, {"charges": "+1/−1", "eV": {"HSE06": 2.91, "HISS": 3.39, "TASK": 2.47, "r²SCAN": 2.29}, "against GaN": {"in the gap": ["HSE06", "HISS", "TASK", "r²SCAN"]}, "in_HSE06": {"both_charges_can_be_the_lowest": true, "mass_weighted_distortion_angstrom_root_u": 7.7, "note": "The two charges differ in their bonds, so the distortion and any relaxation energy include that rebonding, which may have a barrier.", "from the edges of GaN, eV": {"over_valence": 2.91, "under_conduction": 0.3}, "from the edges of Al₀.₅Ga₀.₅N, eV": {"over_valence": 3.36, "under_conduction": 0.78}, "eV in a cell of twice the area": 2.89}}, {"charges": "0/−1", "eV": {"HSE06": 2.02, "HISS": 2.42, "TASK": 1.48, "r²SCAN": 1.49}, "against GaN": {"in the gap": ["HSE06", "HISS", "TASK", "r²SCAN"]}, "in_HSE06": {"both_charges_can_be_the_lowest": false, "mass_weighted_distortion_angstrom_root_u": 2.2, "from the edges of GaN, eV": {"over_valence": 2.02, "under_conduction": 1.19}, "from the edges of Al₀.₅Ga₀.₅N, eV": {"over_valence": 2.48, "under_conduction": 1.67}, "at the fixed atoms of charge 0": {"vertical_level_eV": 3.08, "relaxation_energy_eV": 1.06}, "at the fixed atoms of charge −1": {"vertical_level_eV": 1.14, "relaxation_energy_eV": 0.88}, "eV in a cell of twice the area": 2.02}}], "U = E(q+1) + E(q−1) − 2E(q), in eV, by q": {"0": {"HSE06": -1.77, "HISS": -1.92, "TASK": -1.99, "r²SCAN": -1.59}}, "charge_states": [{"charge": "+1", "formation_energy_eV": {"HSE06": -0.77, "HISS": -1.21, "r²SCAN": -0.16}, "in_HSE06": {"net_spin_moment_mu_B": 0, "atoms": [{"atom": "H321", "bonds_angstrom": {"N73": 1.005}, "iao_charge": 0.24}, {"atom": "Ga57", "bonds_angstrom": {"N46": 1.881, "N37": 1.882, "N33": 1.882}, "bond_angles_degrees": [119.5, 120.0, 120.1], "iao_charge": 0.86, "iao_charge_in_the_clean_stack": 0.86}, {"atom": "N73", "bonds_angstrom": {"H321": 1.005, "Ga94": 1.953, "Ga85": 1.953, "Ga81": 1.954}, "bond_angles_degrees": [103.0, 103.0, 104.2, 114.8, 114.8, 114.9], "iao_charge": -0.79, "iao_charge_in_the_clean_stack": -0.85}], "new_bonds_angstrom": {"N73–H321": 1.0}, "broken_bonds_angstrom": {"Ga57–N73": 2.97}, "largest_move_of_a_host_atom_angstrom": {"within 5 Å": 0.76, "beyond": 0.04}, "included_correction_for_periodic_images_eV": 0.08, "near_atoms_angstrom": {"Ga89": [1.59, 0.92, -0.89], "Ga81": [-1.59, 0.98, -0.83], "Ga85": [0.06, -1.87, -0.83], "N105": [1.59, 0.92, 1.06], "N97": [-1.59, 0.93, 1.1], "N101": [0.01, -1.84, 1.1], "N73": [-1.59, -0.92, -1.28], "N65": [1.59, -0.92, -1.53], "N69": [0.0, 1.84, -1.53], "Ga121": [-1.59, -0.92, 1.72], "Ga117": [0.01, 1.85, 1.72], "Ga113": [1.61, -0.91, 1.72], "H321": [-1.57, -0.91, -2.29], "Ga93": [3.19, -1.84, -0.9], "Ga96": [0.01, 3.68, -0.89], "Ga94": [-3.23, -1.87, -0.83], "N110": [-3.19, -1.84, 1.1], "N33": [-1.59, 0.96, -4.18], "N37": [0.04, -1.86, -4.18], "Ga57": [-1.59, -0.92, -4.25], "N46": [-3.22, -1.86, -4.19]}}, "change of HSE06's formation energy in a cell of twice the area, eV": 0.02, "higher_forms_without_the_electronic_search": {"r²SCAN": [{"eV_higher": 0.05, "net_spin_moment_mu_B": 0, "new_bonds_angstrom": {"Ga49–H321": 1.92, "N65–H321": 1.01}, "broken_bonds_angstrom": {"Ga49–N65": 2.93}}, {"eV_higher": 0.23, "net_spin_moment_mu_B": 0, "new_bonds_angstrom": {"N73–H321": 1.03}}, {"eV_higher": 0.29, "net_spin_moment_mu_B": 0, "new_bonds_angstrom": {"N101–H321": 1.03}}, {"eV_higher": 0.33, "net_spin_moment_mu_B": 0, "new_bonds_angstrom": {"N37–H321": 1.03}}]}}, {"charge": "0", "formation_energy_eV": {"HSE06": 3.02, "HISS": 3.13, "r²SCAN": 2.93}, "in_HSE06": {"net_spin_moment_mu_B": 1, "atoms": [{"atom": "H321", "bonds_angstrom": {}, "iao_charge": 0.05}], "largest_move_of_a_host_atom_angstrom": {"within 5 Å": 0.03, "beyond": 0.01}, "hirshfeld_spins": {"H321": 0.36, "N97": 0.06, "N101": 0.06, "N105": 0.06}, "hyperfine_couplings_MHz": [{"atom": "H321", "isotope": "H-1", "isotropic": 1200.1, "principal_values": [1199.4, 1199.5, 1201.4]}, {"atom": "Ga85", "isotope": "Ga-69", "isotropic": -78.2, "principal_values": [-82.0, -81.8, -70.8]}, {"atom": "Ga81", "isotope": "Ga-69", "isotropic": -77.8, "principal_values": [-81.6, -81.4, -70.5]}, {"atom": "N101", "isotope": "N-14", "isotropic": 16.9, "principal_values": [13.5, 13.5, 23.5]}], "localised_orbitals": [{"eV": 0.22, "spin": "up", "filling": 1.0, "share_on_the_near_atoms": 0.75, "largest_shares": {"H321": 0.33, "N97": 0.08, "N101": 0.08, "N105": 0.08}}, {"eV": 2.94, "spin": "down", "filling": 0.0, "share_on_the_near_atoms": 0.79, "largest_shares": {"H321": 0.44}}], "included_correction_for_periodic_images_eV": 0.0, "near_atoms_angstrom": {"H321": [0.0, 0.0, 0.0], "Ga85": [0.0, -1.83, -0.91], "Ga81": [-1.58, 0.92, -0.91], "Ga89": [1.59, 0.92, -0.91], "N97": [-1.61, 0.93, 1.07], "N101": [0.0, -1.86, 1.07], "N105": [1.61, 0.93, 1.07], "N73": [-1.61, -0.93, -1.56], "N65": [1.61, -0.93, -1.56], "N69": [0.0, 1.86, -1.56], "Ga117": [0.0, 1.85, 1.7], "Ga113": [1.6, -0.92, 1.7], "Ga121": [-1.6, -0.92, 1.7], "Ga94": [-3.19, -1.84, -0.91], "Ga93": [3.19, -1.84, -0.91], "Ga96": [0.0, 3.69, -0.91], "N110": [-3.18, -1.84, 1.05]}}, "change of HSE06's formation energy in a cell of twice the area, eV": 0.0}, {"charge": "−1", "formation_energy_eV": {"HSE06": 5.04, "HISS": 5.56, "r²SCAN": 4.42}, "in_HSE06": {"net_spin_moment_mu_B": 0, "atoms": [{"atom": "H321", "bonds_angstrom": {"Ga85": 1.834, "Ga81": 1.835, "Ga89": 1.839}, "bond_angles_degrees": [108.0, 108.1, 108.1], "iao_charge": -0.25}], "new_bonds_angstrom": {"Ga81–H321": 1.83, "Ga85–H321": 1.83, "Ga89–H321": 1.84}, "largest_move_of_a_host_atom_angstrom": {"within 5 Å": 0.13, "beyond": 0.03}, "localised_orbitals": [{"eV": 1.44, "spin": "both", "filling": 1.0, "share_on_the_near_atoms": 0.81, "largest_shares": {"H321": 0.36, "N73": 0.07, "N65": 0.07, "N69": 0.07}}], "included_correction_for_periodic_images_eV": 0.1, "near_atoms_angstrom": {"H321": [0.0, 0.0, -0.21], "Ga85": [0.0, -1.71, -0.87], "Ga81": [-1.48, 0.86, -0.87], "Ga89": [1.49, 0.86, -0.87], "N97": [-1.63, 0.94, 1.12], "N101": [0.0, -1.89, 1.12], "N105": [1.64, 0.94, 1.12], "Ga117": [0.0, 1.83, 1.69], "Ga113": [1.58, -0.91, 1.69], "Ga121": [-1.58, -0.91, 1.69], "N73": [-1.66, -0.96, -1.61], "N65": [1.67, -0.96, -1.6], "N69": [0.0, 1.93, -1.6], "Ga94": [-3.2, -1.85, -0.91], "Ga93": [3.2, -1.84, -0.91], "Ga96": [0.0, 3.71, -0.91], "N110": [-3.18, -1.84, 1.05]}}, "change of HSE06's formation energy in a cell of twice the area, eV": 0.0, "higher_forms_without_the_electronic_search": {"r²SCAN": [{"eV_higher": 0.04, "net_spin_moment_mu_B": 0, "new_bonds_angstrom": {"Ga50–H321": 1.82, "Ga57–H321": 1.83, "Ga61–H321": 1.83}}, {"eV_higher": 0.07, "net_spin_moment_mu_B": 0, "new_bonds_angstrom": {"Ga49–H321": 1.83, "Ga55–H321": 1.83, "Ga63–H321": 1.83}}]}}], "agreement_of_the_functionals": {"formation_energies_of_one_sign": "3 of 3"}, "run_times": ["r²SCAN relaxation in our DFT code, 19 runs (320 to 321 atoms): 85 to 698 s each on 16 vCPUs (AMD EPYC, Intel Xeon, Intel Xeon 6975P-C).", "search of the defect's forms with the learned potential PET-MAD, 2 runs (321 atoms): 453 to 481 s each on 16 vCPUs (AMD EPYC).", "r²SCAN single point with a search for lower states in our DFT code, 4 runs (320 to 321 atoms): 108 to 437 s each on 32 vCPUs (AMD EPYC, Intel Xeon).", "r²SCAN rough single points on the proposed forms in our DFT code, 6 runs (321 atoms): 134 to 417 s each on 16 vCPUs (AMD EPYC, Intel Xeon, Intel Xeon 6975P-C).", "r²SCAN relaxation in our DFT code, 7 runs (321 atoms): 93 to 427 s each on 32 vCPUs (AMD EPYC, Intel Xeon).", "relaxations with a learned potential, and not DFT, 6 runs (321 atoms): 8 to 16 s each on one shared H100.", "HSE06 relaxation in our DFT code, 4 runs (320 to 321 atoms): 267 to 625 s each on 32 vCPUs (AMD EPYC).", "HSE06 single point with a search for lower states in our DFT code (320 atoms): 49 s on one H200.", "HSE06 single point with a search for lower states in our DFT code, 6 runs (321 atoms): 49 to 66 s each on one H100.", "HISS single point with a search for lower states in our DFT code, 3 runs (321 atoms): 62 to 64 s each on one H100.", "HISS single point with a search for lower states in our DFT code (320 atoms): 75 s on one H200.", "TASK single point with a search for lower states in our DFT code, 3 runs (321 atoms): 14 to 17 s each on one H100.", "TASK single point with a search for lower states in our DFT code (320 atoms): 121 s on 32 vCPUs (AMD EPYC).", "HSE06 relaxation in our DFT code (640 atoms): 41 s on one H200.", "HSE06 relaxation in our DFT code, 3 runs (641 atoms): 45 to 76 s each on one H100."]}